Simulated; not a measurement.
{"material": "amorphous SiO₂/largely crystalline HfO₂ with an oxide layer of 75% C and 25% Ag", "family": "dipole layers between amorphous silica and largely crystalline hafnia", "design": {"dopant": "C", "codopant": "Ag", "share": 25}, "added_cations_1e14_per_cm2": {"Ag": 1.81, "C": 5.44}, "method": "Learned potentials made this structure. NEP89 quenched the two films, and PET-MAD relaxed them, and then, with every mass set to 25 u, melted the middle of the stack at 5000 K, held it at 3200 K for 4.5 ps, cooled it to 1400 K in 9 ps and then to 100 K, and relaxed it. r²SCAN at 500 eV (PAW, Γ point, dipole correction) then relaxed it for up to 12 steps, towards 0.12 eV/Å. Atoms tagged 0 stayed where the potentials put them, and those tagged 2 moved as one body. The undoped stacks' and crystalline oxides' values were calculated beforehand in the DFT code, with the same PAW files. A threshold shift is the vacuum step of a blank, which is the same stack with a layer of HfO₂, less this stack's. In trials with C alone, no chain of bonds joined the silica to the hafnia in 12 of 16 cells. The shift of such a cell is that of two separate faces with the oxide between them, and not of a bonded gate stack. About half of the carbon was free CO₂.", "check_against_measurements": "This method missed its check: for six elements, differences between mean shifts were 0.32 V off, where 0.25 was allowed and predicting no change gives 0.44. That supports a large change's direction, and not its size. The other quantities are unchecked. No measured shift was compared for Ag. No measured shift was compared for C.", "limits": "There is no silicon channel, gate metal or fixed charge, and the layer was put at the interface by hand. The potentials have no explicit long-range electrostatics. PET-MAD's energies favour large dipoles more than r²SCAN's do, so it probably exaggerates differences between layers. The slab's free faces can set its gap. The melt's height is fixed by an assumed volume for each oxide, which the added thickness mostly repeats.", "note": "This is one small glass. Its step scatters from glass to glass by 0.6 to 1.2 V, depending on the layer, so only the mean of many is a prediction. A state's shares are as the DFT code divides it among the atoms, and another division would give other shares.", "zero_of_the_shifts": "The blank only adds HfO₂ to HfO₂, which should shift nothing, yet its vacuum step lies 0.26 ± 0.05 V from that of the stack with no layer, for an unknown cause. So the zero of these shifts is unsure by about that much, and those from the blank were mostly more negative than the measured ones.", "threshold_shift_of_all_cells_V": {"mean": -0.97, "standard_error": 0.121, "cells": 117, "mean_from_the_stack_with_no_layer": -0.696}, "r2SCAN": {"vacuum_step_hafnia_less_silica_eV": -0.268, "slab_gap_eV": 3.684, "highest_filled_state_shares": {"O": 0.95, "Si": 0.0, "Hf": 0.05, "C": 0.0, "Ag": 0.0}, "lowest_empty_state_shares": {"O": 0.57, "Si": 0.16, "Hf": 0.01, "C": 0.04, "Ag": 0.23}, "threshold_shift_V": -0.758, "largest_force_left_eV_per_angstrom": 0.483, "dopants": {"Ag": {"effective_coordination_number": 2.31, "oxygen_bond_angstrom": 2.178, "share_of_its_oxygens_on_Si": 0.6, "share_of_its_oxygens_on_Hf": 0.0}, "C": {"effective_coordination_number": 2.3, "oxygen_bond_angstrom": 1.201, "share_of_its_oxygens_on_Si": 0.07, "share_of_its_oxygens_on_Hf": 0.29}}, "Si_O_Si_bridges": 48, "oxygens_on_one_Si": 1, "O_O_bonds": 0}, "structure_from_the_learned_potentials": {"cell_angstrom": [10.5, 10.5, 30.0], "elements": "O Si O Si O O O O O O Si O Si O O O O Si O Si O O O Si O O Si O O O O Si Si Si O O Si O Si O O O O O O O Si Si Si O Si O Si Si O Si O O O O Si O Si Si O O O O O O Si O O Hf O O O O O O O Hf O O Hf O O Hf Hf Hf Hf O O O O O Hf O O O O O Hf O Hf Hf Hf O Hf O Hf Hf O O O Hf O Hf Hf O O O O Hf O O O O O O Hf O O Hf O O Hf O O Hf Hf O O O O O C C O O O O O O C O O Ag C Ag O O C C O", "tags": "100011000101101101011011100110011111000111001110001001111000010000000100112112122211122211122211212112212121122112112112212212222112221121122211111111111111111111111", "positions_angstrom": [[1.288, 1.441, 10.798], [8.499, 0.38, 6.486], [6.005, 5.307, 8.078], [9.253, 5.872, 7.021], [7.548, 1.001, 12.258], [7.032, 3.524, 9.786], [2.183, 1.842, 8.267], [8.112, 10.235, 7.929], [0.698, 2.908, 6.346], [6.216, 8.929, 9.233], [9.8, 2.844, 7.194], [0.746, 3.689, 9.786], [1.005, 2.148, 9.332], [5.594, 0.103, 7.46], [3.188, 2.864, 11.954], [0.092, 2.362, 15.022], [1.512, 9.627, 7.935], [6.368, 8.005, 10.52], [10.091, 1.973, 8.53], [9.08, 6.661, 9.902], [2.424, 6.378, 11.077], [7.318, 10.379, 5.474], [6.773, 0.972, 9.852], [4.557, 3.626, 11.551], [6.631, 9.042, 11.773], [7.854, 5.862, 6.189], [1.434, 7.113, 6.172], [1.135, 8.954, 12.026], [2.723, 8.616, 9.907], [1.994, 0.681, 5.906], [9.397, 4.352, 7.56], [2.268, 8.018, 11.336], [10.063, 8.916, 11.564], [1.654, 2.412, 12.085], [9.396, 5.24, 10.569], [5.115, 7.008, 10.695], [5.011, 2.874, 6.271], [5.503, 6.865, 5.971], [4.252, 7.87, 5.979], [7.635, 7.042, 10.457], [3.53, 7.868, 12.457], [9.115, 9.961, 10.708], [9.069, 6.907, 8.284], [4.816, 9.271, 5.263], [10.191, 7.612, 10.607], [4.477, 5.07, 12.363], [7.213, 2.244, 10.885], [2.5, 8.381, 8.327], [2.096, 2.129, 6.662], [8.59, 2.023, 6.464], [3.974, 6.422, 11.672], [5.71, 4.23, 5.69], [5.738, 3.947, 8.954], [10.038, 3.826, 10.907], [8.853, 2.723, 11.128], [7.966, 9.989, 11.932], [0.519, 3.594, 12.239], [1.685, 7.072, 7.791], [0.053, 6.23, 6.053], [9.991, 10.393, 6.18], [1.025, 9.971, 6.405], [5.884, 2.762, 11.836], [6.66, 10.376, 8.642], [6.28, 5.552, 6.477], [3.852, 8.416, 7.446], [5.303, 1.534, 5.389], [3.381, 3.003, 6.237], [5.571, 2.79, 7.816], [1.128, 8.597, 5.577], [1.545, 1.571, 13.505], [5.718, 0.02, 5.836], [2.946, 6.941, 5.486], [1.19, 2.701, 20.971], [8.142, 9.568, 19.397], [6.451, 9.26, 22.917], [6.591, 2.989, 19.116], [1.295, 7.699, 20.172], [6.448, 4.013, 22.919], [6.492, 0.289, 19.076], [8.201, 3.687, 24.73], [8.201, 8.938, 24.73], [4.699, 5.127, 23.212], [6.511, 8.255, 19.14], [1.224, 0.184, 21.065], [9.994, 1.408, 20.566], [9.95, 9.261, 22.914], [1.207, 1.245, 24.677], [8.199, 10.376, 23.204], [1.089, 4.035, 19.497], [3.285, 1.82, 17.197], [8.253, 4.098, 19.52], [9.953, 1.286, 22.723], [4.701, 1.245, 24.676], [2.947, 4.014, 22.919], [2.163, 2.517, 18.705], [9.732, 0.131, 19.038], [4.701, 10.375, 23.205], [4.701, 0.129, 21.054], [1.198, 3.685, 24.737], [1.958, 5.675, 14.519], [6.52, 5.464, 19.039], [6.45, 6.537, 22.727], [2.949, 7.791, 24.309], [8.145, 5.42, 21.08], [2.949, 2.538, 24.304], [4.869, 4.173, 19.203], [9.95, 2.54, 24.305], [2.917, 5.159, 19.172], [2.796, 1.382, 20.533], [1.196, 8.938, 24.731], [1.2, 5.125, 23.212], [10.129, 6.759, 20.631], [5.969, 9.51, 15.438], [2.952, 1.291, 22.717], [8.129, 0.131, 21.102], [2.894, 6.594, 20.616], [4.696, 3.685, 24.733], [6.462, 6.775, 20.527], [4.867, 9.512, 19.262], [9.953, 4.01, 22.918], [8.193, 1.248, 24.674], [1.184, 5.325, 21.147], [1.206, 6.497, 24.681], [1.199, 10.377, 23.204], [4.531, 0.543, 16.157], [2.954, 6.541, 22.725], [2.948, 9.265, 22.922], [9.95, 6.537, 22.727], [8.202, 6.497, 24.682], [9.98, 5.436, 19.136], [6.402, 1.622, 20.622], [6.448, 1.287, 22.718], [4.701, 8.934, 24.73], [6.451, 7.789, 24.309], [8.227, 2.642, 20.945], [9.903, 2.917, 19.1], [9.95, 7.793, 24.306], [4.803, 5.439, 21.036], [4.391, 7.886, 20.347], [6.448, 2.54, 24.302], [8.202, 5.127, 23.21], [4.7, 6.494, 24.686], [4.52, 2.673, 20.532], [7.932, 1.678, 16.265], [0.925, 8.482, 16.155], [4.438, 3.323, 17.448], [1.269, 2.137, 14.714], [7.951, 7.886, 16.512], [10.143, 5.772, 14.615], [3.463, 0.434, 18.778], [8.449, 8.749, 17.134], [7.515, 7.012, 15.916], [4.469, 4.053, 9.968], [8.522, 7.925, 20.502], [1.158, 9.561, 16.484], [9.054, 9.096, 12.876], [8.256, 3.84, 17.034], [4.912, 8.784, 13.794], [0.8, 5.72, 14.569], [9.064, 1.828, 13.602], [2.263, 2.369, 15.466], [4.71, 9.097, 17.223], [5.081, 9.877, 16.262], [8.097, 2.749, 16.653], [1.388, 0.157, 16.793]]}, "structure_after_r2SCAN": {"cell_angstrom": [10.5, 10.5, 30.0], "elements": "O Si O Si O O O O O O Si O Si O O O O Si O Si O O O Si O O Si O O O O Si Si Si O O Si O Si O O O O O O O Si Si Si O Si O Si Si O Si O O O O Si O Si Si O O O O O O Si O O Hf O O O O O O O Hf O O Hf O O Hf Hf Hf Hf O O O O O Hf O O O O O Hf O Hf Hf Hf O Hf O Hf Hf O O O Hf O Hf Hf O O O O Hf O O O O O O Hf O O Hf O O Hf O O Hf Hf O O O O O C C O O O O O O C O O Ag C Ag O O C C O", "tags": "100011000101101101011011100110011111000111001110001001111000010000000100112112122211122211122211212112212121122112112112212212222112221121122211111111111111111111111", "positions_angstrom": [[1.3, 1.46, 10.798], [8.499, 0.38, 6.486], [6.005, 5.307, 8.078], [9.253, 5.872, 7.021], [7.588, 1.037, 12.241], [7.041, 3.522, 9.769], [2.183, 1.842, 8.267], [8.112, 10.235, 7.929], [0.698, 2.908, 6.346], [6.224, 8.922, 9.22], [9.8, 2.844, 7.194], [0.755, 3.701, 9.766], [1.006, 2.155, 9.333], [5.594, 0.103, 7.46], [3.203, 2.888, 11.958], [0.112, 2.342, 15.053], [1.512, 9.627, 7.935], [6.413, 8.024, 10.521], [10.091, 1.973, 8.53], [9.121, 6.688, 9.903], [2.468, 6.418, 11.135], [7.318, 10.379, 5.474], [6.784, 0.97, 9.854], [4.571, 3.654, 11.567], [6.696, 9.092, 11.735], [7.854, 5.862, 6.189], [1.434, 7.113, 6.172], [1.18, 8.999, 12.005], [2.76, 8.621, 9.899], [1.994, 0.681, 5.906], [9.397, 4.352, 7.56], [2.326, 8.062, 11.35], [10.115, 8.963, 11.532], [1.671, 2.424, 12.094], [9.447, 5.276, 10.573], [5.171, 7.024, 10.741], [5.011, 2.874, 6.271], [5.503, 6.865, 5.971], [4.252, 7.87, 5.979], [7.682, 7.068, 10.468], [3.588, 7.941, 12.466], [9.182, 10.026, 10.681], [9.069, 6.907, 8.284], [4.816, 9.271, 5.263], [10.233, 7.661, 10.577], [4.504, 5.095, 12.391], [7.233, 2.26, 10.882], [2.5, 8.381, 8.327], [2.096, 2.129, 6.662], [8.59, 2.023, 6.464], [4.019, 6.465, 11.719], [5.71, 4.23, 5.69], [5.738, 3.947, 8.954], [10.061, 3.848, 10.904], [8.868, 2.761, 11.113], [8.028, 10.036, 11.9], [0.545, 3.617, 12.225], [1.685, 7.072, 7.791], [0.053, 6.23, 6.053], [9.991, 10.393, 6.18], [1.025, 9.971, 6.405], [5.903, 2.788, 11.831], [6.66, 10.376, 8.642], [6.28, 5.552, 6.477], [3.852, 8.416, 7.446], [5.303, 1.534, 5.389], [3.381, 3.003, 6.237], [5.571, 2.79, 7.816], [1.128, 8.597, 5.577], [1.546, 1.579, 13.497], [5.718, 0.02, 5.836], [2.946, 6.941, 5.486], [1.419, 2.948, 20.9], [8.372, 9.81, 19.339], [6.676, 9.513, 22.844], [6.816, 3.226, 19.025], [1.53, 7.935, 20.098], [6.673, 4.266, 22.845], [6.725, 0.535, 19.011], [8.426, 3.94, 24.656], [8.425, 9.191, 24.657], [4.923, 5.38, 23.139], [6.743, 8.492, 19.109], [1.448, 0.426, 20.977], [10.218, 1.642, 20.484], [10.174, 9.514, 22.84], [1.432, 1.498, 24.604], [8.424, 10.629, 23.131], [1.306, 4.268, 19.422], [3.457, 2.014, 17.136], [8.478, 4.336, 19.458], [10.177, 1.539, 22.65], [4.926, 1.498, 24.603], [3.172, 4.267, 22.846], [2.342, 2.712, 18.628], [9.963, 0.354, 18.953], [4.926, 10.628, 23.132], [4.93, 0.367, 20.968], [1.423, 3.938, 24.664], [1.587, 5.679, 14.401], [6.716, 5.703, 18.958], [6.675, 6.79, 22.654], [3.174, 8.044, 24.235], [8.361, 5.669, 20.999], [3.174, 2.791, 24.231], [5.08, 4.399, 19.118], [10.175, 2.793, 24.232], [3.138, 5.372, 19.086], [3.01, 1.616, 20.464], [1.42, 9.191, 24.658], [1.424, 5.378, 23.138], [10.368, 6.997, 20.557], [6.14, 9.829, 15.198], [3.177, 1.544, 22.643], [8.361, 0.381, 21.024], [3.117, 6.818, 20.539], [4.92, 3.938, 24.659], [6.681, 6.993, 20.458], [5.108, 9.758, 19.19], [10.178, 4.263, 22.845], [8.418, 1.501, 24.601], [1.411, 5.56, 21.068], [1.431, 6.75, 24.607], [1.423, 10.63, 23.13], [4.616, 0.73, 16.0], [3.179, 6.794, 22.651], [3.173, 9.518, 22.849], [10.174, 6.79, 22.654], [8.426, 6.75, 24.609], [10.203, 5.669, 19.063], [6.625, 1.868, 20.546], [6.673, 1.54, 22.645], [4.926, 9.187, 24.657], [6.676, 8.041, 24.236], [8.443, 2.893, 20.873], [10.116, 3.15, 19.026], [10.175, 8.046, 24.233], [5.021, 5.669, 20.955], [4.59, 8.118, 20.234], [6.673, 2.792, 24.229], [8.426, 5.38, 23.136], [4.925, 6.747, 24.613], [4.738, 2.908, 20.443], [7.55, 2.338, 15.948], [0.875, 8.412, 16.946], [4.63, 3.496, 17.368], [1.289, 2.152, 14.72], [7.847, 8.176, 16.546], [9.78, 5.724, 14.135], [3.693, 0.653, 18.683], [8.436, 9.086, 17.003], [7.344, 7.25, 16.091], [4.484, 4.079, 9.981], [8.781, 8.171, 20.413], [1.222, 9.517, 16.927], [9.104, 9.134, 12.838], [8.384, 4.262, 16.95], [4.954, 9.155, 13.612], [0.433, 5.693, 14.27], [9.04, 1.832, 13.675], [2.299, 2.427, 15.426], [5.131, 9.37, 17.117], [5.298, 10.14, 16.103], [7.949, 3.288, 16.469], [1.584, 0.124, 16.845]]}, "run_times": ["melt and quench of 2 cells with the learned potential PET-MAD, 64 runs (165 atoms): 2,186 to 5,695 s each on 4 vCPUs (AMD EPYC, Intel Xeon).", "r²SCAN relaxation, 126 runs (165 atoms): 220 to 1,682 s each on 16 vCPUs (AMD EPYC, Intel Xeon).", "HSE06 single point, 4 runs (165 atoms): 579 to 944 s each on 16 vCPUs (AMD EPYC, Intel Xeon)."]}